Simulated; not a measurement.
{"formula": "Ti2Te", "space_group": "Cmcm", "property": "Bader charges", "method": {"name": "r²SCAN, with Bader's analysis of the density", "program": "our DFT code", "known_error": "In our tests on over 100 crystals, our DFT code's and VASP's mean charges of an element differed by 0.01 e in the median, and by about 0.3 e at most, in perchlorates, where our DFT code's match a calculation with all the electrons."}, "notes": ["Sites are numbered by element in the order of the structure's list, and are given only where an element's atoms differ by 0.05 e or more.", "A Bader charge is not an oxidation state: in a salt it's usually smaller, and in an alloy it also counts how the atoms share the space.", "Our own script averages the atoms' charges, and gives any maximum of the density on a bond between two like atoms of a non-metal or metalloid to those atoms.", "Electrons between the atoms, as in an electride, count as an atom's unless the density has a maximum there.", "The values leave out spin–orbit coupling."], "caution": "The crystal's structure or ground state is in some doubt; see the notes after the results.", "values": {"mean_charges_e": {"Ti": 0.68, "Te": -1.36}, "charges_of_unlike_sites_e": {"Ti1": 0.76, "Ti2": 0.6}, "mean_basin_volumes_Å3": {"Ti": 13.8, "Te": 27.0}}, "structure": {"cell": {"a": 3.577, "b": 13.461, "c": 4.545}, "sites": [["Ti", "4c", 0, 0.0692, 0.25], ["Ti", "4c", 0, 0.7377, 0.25], ["Te", "4c", 0, 0.3987, 0.25]], "relaxed_in": "r²SCAN", "starting_structure": "a calculated one from the Open Quantum Materials Database"}, "ground_state": {"method": "r²SCAN", "program": "our DFT code", "energy_above_hull_meV_per_atom": 145, "magnetic_order": "none"}, "notes_on_the_results": {"notes": ["The remaining notes are on the crystal's structure and ground state.", "Another structure of this formula, one built by analogy with a form of Hf₂Te, in space group C2/m, lies 112 meV per atom below the crystal."]}, "run_times": {"this_property": ["Our DFT code, r²SCAN single point with Bader charges (6 atoms, 864 k-points): 35 s on 4 vCPUs (Intel Xeon)."]}}